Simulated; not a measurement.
{"formula": "ZrNb2Te6", "space_group": "C2/m", "property": "band gap", "method": {"name": "HSE06, without phonons or spin–orbit coupling", "program": "dft", "known_error": "In our tests HSE06 left no gap in two magnets that are measured to have one of about 1 eV or more."}, "notes": ["The calculation keeps the crystal's symmetry, so it could miss a gap that needs orbitals or charges to order, or atoms to pair.", "Spin–orbit coupling, which is left out, can open a gap in a partly filled 4d or 5d shell.", "An atomic sphere holds only a third to three quarters of a 4d or 5d ion's spin."], "caution": "The crystal's structure or ground state is in some doubt; see the notes after the results.", "values": {"band_gap_eV": 0.0, "sizes_of_the_largest_moments_within_atomic_spheres_μB": {"Nb": 0.48}}, "structure": {"cell": {"a": 14.952, "b": 3.741, "c": 9.527, "beta": 108.56}, "sites": [["Zr", "2a", 0, 0, 0], ["Nb", "4i", 0.3534, 0, 0.6986], ["Te", "4i", 0.0116, 0, 0.3123], ["Te", "4i", 0.2984, 0, 0.3764], ["Te", "4i", 0.3492, 0, 0.9816]], "relaxed_in": "r²SCAN+rVV10", "starting_structure": "a calculated one, made by putting other elements into a structure from the Materials Project or the Crystallography Open Database and relaxing it with the learned potential PET-OMat"}, "ground_state": {"method": "r²SCAN+rVV10", "program": "dft", "energy_above_hull_meV_per_atom": 58, "band_gap_eV": 0.0, "band_gap_with_spin_orbit_eV": 0.0, "magnetic_order": "antiferromagnetic"}, "notes_on_the_results": {"notes": ["The valence and conduction bands overlap, by at least 0.32 eV.", "The remaining notes are on the crystal's structure and ground state.", "Only some starts reach its moments, and DFT often gives such a metal moments that the real one lacks, so this one's may not be real."]}, "run_times": {"this_property": ["HSE06 single point with band energies (18 atoms, 36 k-points, bands at 14 k-points, spin-polarised): 47 min on 32 vCPUs (AMD EPYC).", "PBEsol+U single point, 5 runs (18 atoms, 8 k-points, spin-polarised): 16 s to 1.9 min each on 4 vCPUs, summing to 3.8 min.", "PBEsol+U search for the lowest filling of the orbitals (18 atoms, 8 k-points, spin-polarised, light settings): 3.9 min on 4 vCPUs (AMD EPYC 9R45).", "HSE06 single point (18 atoms, 36 k-points, spin-polarised): 6.4 min on 32 vCPUs (AMD EPYC).", "Together these used 29 vCPU-hours."]}}